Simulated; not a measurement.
{"formula": "ZnMoO4", "space_group": "P-1", "property": "relaxed structure and ground state", "method": {"name": "r²SCAN0", "program": "dft", "in_general": "The crystal is relaxed with density functional theory in a plane-wave PAW code, using r²SCAN0, a hybrid of r²SCAN with a quarter of exact exchange, with spin. DFT starts from a learned potential's guess (PET-MAD or PET-OMat) where that lies near the starting structure, and from the starting structure too where the guess goes far. A few collinear magnetic orders are tried wherever a moment survives, and the relaxation keeps the starting symmetry unless such an order lowers it. All this is at 0 K, for perfectly ordered crystals, without zero-point energy, spin–orbit coupling, a Hubbard U or long-range dispersion forces. Here r²SCAN relaxes each crystal first and searches its magnetic orders. r²SCAN0 then relaxes it again on a coarser k-mesh, and its energy is corrected to the usual mesh by the change that r²SCAN shows between the two. In HSE06, where we tested it, that leaves an error of about 2 meV per atom in an insulator, and up to 20 in a metal. Where both functionals give a crystal no moments and a gap of over 0.15 eV, and r²SCAN shows that the coarser mesh displaces its structure, that is corrected in the same way."}, "values": {"volume_Å3_per_atom": 14.2, "density_g_per_cm3": 4.39, "formation_energy_eV_per_atom": -1.953, "band_gap_eV": 6.37, "least_direct_gap_eV": 6.45, "magnetic_order": "none"}, "structure": {"cell": {"a": 6.924, "b": 8.31, "c": 9.662, "alpha": 96.61, "beta": 106.99, "gamma": 101.77}, "sites": [["Zn", "2i", 0.0325, 0.1144, 0.2875], ["Zn", "2i", 0.2529, 0.6948, 0.9096], ["Zn", "2i", 0.4664, 0.3051, 0.5119], ["Mo", "2i", 0.0223, 0.2959, 0.6244], ["Mo", "2i", 0.3008, 0.3966, 0.1606], ["Mo", "2i", 0.4944, 0.0111, 0.2433], ["O", "2i", 0.0209, 0.1236, 0.7125], ["O", "2i", 0.05, 0.2692, 0.1435], ["O", "2i", 0.1424, 0.2712, 0.4846], ["O", "2i", 0.1508, 0.4788, 0.7517], ["O", "2i", 0.233, 0.7008, 0.4615], ["O", "2i", 0.2567, 0.5597, 0.0725], ["O", "2i", 0.2654, 0.8686, 0.7631], ["O", "2i", 0.3409, 0.9043, 0.0718], ["O", "2i", 0.3517, 0.1375, 0.317], ["O", "2i", 0.4411, 0.289, 0.079], ["O", "2i", 0.4449, 0.4778, 0.3491], ["O", "2i", 0.4511, 0.1325, 0.646]], "relaxed_in": "r²SCAN0", "starting_structure": "a measured one from the Crystallography Open Database", "before_relaxation": {"space_group": "P-1", "cell": {"a": 6.965, "b": 8.373, "c": 9.625, "alpha": 96.3, "beta": 106.72, "gamma": 103.28}, "sites": [["Zn", "2i", 0.0323, 0.113, 0.2862], ["Zn", "2i", 0.2508, 0.6946, 0.9094], ["Zn", "2i", 0.4647, 0.3057, 0.5114], ["Mo", "2i", 0.0208, 0.2957, 0.6251], ["Mo", "2i", 0.3001, 0.3964, 0.1591], ["Mo", "2i", 0.4952, 0.0115, 0.2441], ["O", "2i", 0.0212, 0.1272, 0.7172], ["O", "2i", 0.0493, 0.2668, 0.1416], ["O", "2i", 0.1441, 0.2685, 0.4857], ["O", "2i", 0.1484, 0.4838, 0.7513], ["O", "2i", 0.2336, 0.6991, 0.4607], ["O", "2i", 0.2532, 0.5624, 0.0738], ["O", "2i", 0.2637, 0.867, 0.7635], ["O", "2i", 0.3414, 0.906, 0.0712], ["O", "2i", 0.3506, 0.1395, 0.317], ["O", "2i", 0.4404, 0.29, 0.0732], ["O", "2i", 0.442, 0.479, 0.3491], ["O", "2i", 0.4504, 0.13, 0.6447]]}}, "measured": ["Measured at an unlisted temperature: a = 6.965 Å, b = 8.373 Å, c = 9.625 Å, α = 96.30°, β = 106.72° and γ = 103.28° (Abrahams, Journal of Chemical Physics 46, 2052, 1967; COD 1528282). The relaxed volume is 0.5% smaller. In the measured cell, the relaxed fractional coordinates put every atom within 0.06 Å of its measured place."], "notes_on_the_results": {"notes": ["Relaxed ZnMoO₄: space group P-1, 36 atoms in the primitive cell, 14.20 Å³ per atom, 4.39 g/cm³", "Neighbours: Zn1 has 5 O at 1.94 to 2.11 Å [distorted ZnO₅ trigonal bipyramid]. Zn2 and Zn3 have 6 O at 1.99 to 2.24 Å [ZnO₆ octahedron, uneven bonds, angles 79 to 103°]. Mo1, Mo2 and Mo3 have 4 O at 1.71 to 1.80 Å [MoO₄ tetrahedron]. O1, O4, O5, O6, O8, O10 and O12 have 1 Mo at 1.71 to 1.75 Å and 1 Zn at 1.94 to 2.07 Å (Mo–O–Zn 139 to 170°). O2, O3, O7 and O9 have 1 Mo at 1.78 to 1.80 Å and 2 Zn at 2.01 to 2.14 Å. O11 has 1 Mo at 1.77 Å and 2 Zn at 1.99 and 2.24 Å. The shortest Zn–Zn distance is 3.11 Å, Zn–Mo 3.27 Å and Mo–Mo 3.80 Å.", "Formation energy: −1.953 eV per atom, from hcp Zn (space group P6_3/mmc), bcc Mo (space group Im-3m) and O₂ molecules.", "Magnetism: no moments.", "r²SCAN had relaxed the crystal to 14.37 Å³ per atom.", "Band gap (r²SCAN0): 6.37 eV, indirect, from a point near k = (−0.33, 0.47, 0.25) to the zone-boundary point k = (0, 0, 0.5). The least direct gap is 6.45 eV, at the zone-boundary point k = (0, 0, 0.5). On this structure r²SCAN's gap is 4.08 eV, and its least direct gap is 4.15 eV. Here k is in the reciprocal axes of the conventional cell."]}, "run_times": {"this_calculation": ["The learned potential PET-MAD, first guess at the structure, which DFT may not use (36 atoms): 12 s on 4 vCPUs (AMD EPYC).", "r²SCAN single point, 3 runs (36 atoms): from 21 s (90 k-points) to 59 s (24 k-points, spin-polarised) on 16 vCPUs, summing to 1.9 min.", "r²SCAN single point (36 atoms, 8 k-points): 8 s on 4 vCPUs (AMD EPYC).", "r²SCAN relaxation (36 atoms, 24 k-points, 5 steps): 11 s on 16 vCPUs (AMD EPYC).", "r²SCAN0 relaxation (36 atoms, 8 k-points, 7 steps): 3.6 min on 16 vCPUs (Intel Xeon).", "r²SCAN single point with band energies, 2 runs (36 atoms, 24 k-points): 20 s (bands at 30 k-points) and 37 s (bands at 93 k-points) on 16 vCPUs (Intel Xeon).", "r²SCAN0 single point with band energies (36 atoms, 12 k-points, bands at 3 k-points): 40 s on 16 vCPUs (AMD EPYC).", "Together these used 2.0 vCPU-hours."]}}